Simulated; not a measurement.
{"series": "Si in place of B at the dislocations of BAs", "what_changes": "the dislocation", "about": "These values are gathered from the members' own records, and the series may have further members that aren't given here. A pair of members is compared in the methods that have both. The methods disagree on it if two put it in opposite orders, each by more than any stated margin, and it's otherwise too close to tell if one is within that margin. Signs are counted likewise. A percentage is null where the mean size is within the margin. Agreement between methods doesn't show that they're right.", "quantities": [{"quantity": "the binding energy at the best place found, with the Fermi level at mid-gap unless a note says otherwise, in eV (positive for attraction)", "methods_and_checks": ["Plane-wave PAW DFT, on periodic arrays of dislocations 1 to 4 nm apart. r²SCAN relaxed the structures, and the other methods are single points. This kind of calculation missed its small check against measurements. In Si, r²SCAN binds neutral O 44% and neutral B 90% more strongly than measured, and neutral Au 53% more weakly, though measurements average over sites. A weaker check of sites, mostly against images of nitride alloys, passed with 9 of 10: in eight cases in GaN, AlN and diamond (four from one experiment) r²SCAN puts the solute on the observed side of the core, as its size alone would, and in GaN it picks the dislocation that gathers more Al, but not the one that gathers more Mg. Binding energies in other hosts, and the charge levels, are unchecked."], "members": [{"member": "90° Shockley partial (As core; double period)", "note": "Its charge is −1 at the core and +1 in the perfect crystal. Its Fermi level is 15% of the way up the gap. Its record lists doubts."}, {"member": "90° Shockley partial (B core; double period)", "note": "Its charge is +1 at the core and +1 in the perfect crystal. In r²SCAN the clean cell would itself take up charge at that Fermi level, so the neutral line isn't the true reference there. Its record lists other doubts.", "r²SCAN": 1.51, "HSE06": 1.57, "dielectric-dependent r²SCAN hybrid": 1.55}, {"member": "30° Shockley partial (As core)", "note": "Its charge is −1 at the core and +1 in the perfect crystal. In r²SCAN the clean cell would itself take up charge at that Fermi level, so the neutral line isn't the true reference there. Its record lists other doubts.", "r²SCAN": 0.98, "HSE06": 0.77, "dielectric-dependent r²SCAN hybrid": 0.91}, {"member": "30° Shockley partial (B core)", "note": "Its charge is +1 at the core and +1 in the perfect crystal. In r²SCAN the clean cell would itself take up charge at that Fermi level, so the neutral line isn't the true reference there. Its record lists other doubts.", "r²SCAN": 0.97, "HSE06": 1.01, "dielectric-dependent r²SCAN hybrid": 0.99}]}]}